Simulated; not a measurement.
{"formula": "Sc8PSe3S3", "space_group": "R-3m", "property": "Bader charges", "method": {"name": "r²SCAN, with Bader's analysis of the density", "program": "our DFT code", "known_error": "In our tests on over 100 crystals, our DFT code's and VASP's mean charges of an element differed by 0.01 e in the median, and by about 0.3 e at most, in perchlorates, where our DFT code's match a calculation with all the electrons."}, "notes": ["Sites are numbered by element in the order of the structure's list, and are given only where an element's atoms differ by 0.05 e or more.", "A Bader charge is not an oxidation state: in a salt it's usually smaller, and in an alloy it also counts how the atoms share the space.", "Our own script averages the atoms' charges, and gives any maximum of the density on a bond between two like atoms of a non-metal or metalloid to those atoms.", "Electrons between the atoms, as in an electride, count as an atom's unless the density has a maximum there."], "values": {"mean_charges_e": {"Sc": 1.49, "P": -1.99, "Se": -1.54, "S": -1.78}, "charges_of_unlike_sites_e": {"Sc1": 1.63, "Sc2": 1.45}, "mean_basin_volumes_Å3": {"Sc": 13.2, "P": 26.4, "Se": 29.6, "S": 25.8}}, "structure": {"cell": {"a": 7.458, "c": 18.552}, "sites": [["Sc", "6c", 0, 0, 0.2599], ["Sc", "18h", 0.1656, 0.8344, 0.0759], ["P", "3a", 0, 0, 0], ["Se", "9d", 0.5, 0, 0.5], ["S", "9e", 0.5, 0, 0]], "relaxed_in": "r²SCAN", "starting_structure": "a calculated one from the Alexandria database"}, "ground_state": {"method": "r²SCAN", "program": "our DFT code", "energy_above_hull_meV_per_atom": 39, "magnetic_order": "none"}, "run_times": {"this_property": ["Our DFT code, r²SCAN single point with Bader charges (15 atoms, 7×7×7 k-mesh): 11 s on 16 vCPUs (AMD EPYC)."]}}